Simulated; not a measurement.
{"formula": "TiPdZn", "space_group": "P6_3/mmc", "property": "magnetic moments under pressure", "method": {"name": "r²SCAN, from cells of slightly less and more volume with the shape and atoms relaxed, at 0 K", "program": "dft", "known_error": "In our tests of r²SCAN on three strongly magnetic metals, the net moment's fall with pressure was within 12% of the measured one in two of them, but three times too small in YFe₂, and in 29 crystals whose d ln m/d ln V was 1 or more, another meta-GGA found no magnetic order in half, and typically differed by a factor of two in the rest."}, "caution": "The crystal's structure or ground state is in some doubt; see the notes after the results.", "values": {"log_moment_slope_with_log_volume": 2.73, "hydrostatic_bulk_modulus_GPa": 148}, "structure": {"cell": {"a": 4.415, "c": 5.241}, "sites": [["Ti", "2a", 0, 0, 0], ["Pd", "2c", "1/3", "2/3", 0.25], ["Zn", "2d", "1/3", "2/3", 0.75]], "relaxed_in": "r²SCAN", "starting_structure": "a guess, made by putting other elements into another crystal's structure, and relaxing or resizing it with learned potentials"}, "ground_state": {"method": "r²SCAN", "program": "dft", "energy_above_hull_meV_per_atom": 0, "magnetic_order": "antiferromagnetic"}, "notes_on_the_results": {"notes": ["With 2% less and more volume (steps of 0.02 in ln V), and the shape and atoms relaxed, in the same magnetic order, the pressure changes by +3.10 and −2.81 GPa, which is a bulk modulus of 148 GPa. Each 1% of volume changes a by 0.30% and c by 0.41%.", "The integral of the spin density's size, which is 0.18 μB per atom, changes by −5.41% when squeezed and by +5.53% when stretched, so d ln m/d ln V is 2.73.", "The remaining notes are on the crystal's structure and ground state.", "Learned potentials relaxed some other structures of this formula and put them higher, and DFT didn't calculate them, so one may still be lower.", "Only some starts reach its moments, and DFT often gives such a metal moments that the real one lacks, so this one's may not be real.", "In its magnetic order, a distortion shifts atoms by up to 0.02 Å, which is averaged out in the structure that is given."]}, "run_times": {"this_property": ["r²SCAN relaxation in a fixed cell, 6 runs (12 atoms, 540 k-points, spin-polarised): from 37 s (1 step) to 76 s (3 steps) on 16 vCPUs (AMD EPYC), summing to 6.0 min."]}}